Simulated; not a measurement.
{"formula": "LaPd10Pt2", "space_group": "Fmmm", "property": "orbital make-up of the electronic states", "method": {"name": "r²SCAN, with Löwdin's projections of the states", "program": "our DFT code", "known_error": "In our tests on 61 crystals, our DFT code and VASP agreed within 0.05 eV on a centre and 1 point on a share nine times in ten, but another choice of orbitals often changes a share by 10 to 60% of itself, and typically moves a centre by 0.1 eV, or by 0.3 for an early metal's d and 0.7 for a metal's p."}, "notes": ["Our DFT code projects the states on free atoms' orbitals, made orthogonal by Löwdin's method, and our own script averages over energy, so counts and shares are approximate.", "A shell's centre is the mean energy of the middle 80% of its filled states, over all its element's atoms, and its marks are the means around their 10% and 90% points. Its count includes its share of the bonds, so a formally empty shell has one too.", "Energies are from the Fermi level, and states are counted down to −12 eV, or −17 for La 5d. A shell may have gaps between its marks, so its centre is a mean and needn't be a level. Weight in a distant band can pull a mark far out, and the centre too.", "Densities of states are of both spins, and are converged to about 5%, except beside narrow peaks and in dips. Those at the Fermi level are averaged over about 0.1 eV, so beside a steep edge they take in its tail.", "The rest of the states lies in shells that aren't named, such as most elements' outer s, or in no orbital, as between the atoms. Most metals' empty p shells aren't projected on, so their neighbours' counts and shares take in part of that weight.", "The d shell of La is wide enough to take in part of the neighbours' states, so its weight in the filled states and at the Fermi level can be too high.", "The f shell of La is empty in the free atom, so its count is mixed in from other states, and its weight in the filled states and at the Fermi level depends much on the projection.", "These states are calculated without spin–orbit coupling, which would split Pt 5d."], "values": {"filled_shells": {"La 5d": {"electrons_per_atom": 1.8, "centre_eV": -2.83, "lower_mark_eV": -5.0, "upper_mark_eV": -0.9}, "La 4f": {"electrons_per_atom": 0.2, "centre_eV": -1.94, "lower_mark_eV": -4.2, "upper_mark_eV": -0.6}, "Pd 4d": {"electrons_per_atom": 9.3, "centre_eV": -2.45, "lower_mark_eV": -4.6, "upper_mark_eV": -0.6}, "Pt 5d": {"electrons_per_atom": 8.9, "centre_eV": -3.37, "lower_mark_eV": -5.5, "upper_mark_eV": -0.7}}, "states_at_the_fermi_level_per_eV_per_atom": 1.13, "mean_states_per_eV_per_atom_in_ranges_from_the_fermi_level": {"−1.5 to 0 eV": 1.77, "−0.3 to 0 eV": 1.31, "0 to 0.3 eV": 0.82, "0 to 1.5 eV": 0.42}, "shares_at_the_fermi_level_percent": {"Pd 4d": 72, "Pt 5d": 19, "La 5d": 1, "the rest": 7}, "states_at_the_fermi_level_per_eV_per_atom_of_its_element": {"La 5d": 0.21, "La 4f": 0.016, "Pd 4d": 1.06, "Pt 5d": 1.4}}, "structure": {"cell": {"a": 5.268, "b": 12.817, "c": 12.846}, "sites": [["La", "4a", 0, 0, 0], ["Pd", "8e", 0.25, 0.25, 0], ["Pd", "16m", 0, 0.1106, 0.3897], ["Pd", "16m", 0, 0.175, 0.1748], ["Pt", "8d", 0.25, 0, 0.25]], "relaxed_in": "r²SCAN", "starting_structure": "a calculated one from the Alexandria database"}, "ground_state": {"method": "r²SCAN", "program": "our DFT code", "energy_above_hull_meV_per_atom": 38, "magnetic_order": "none"}, "notes_on_the_results": {"notes": ["Within 1.5 eV of the Fermi level the density of states, per eV and atom and averaged over about 0.1 eV, is highest (2.37) at −0.75 eV. Within 1.5 eV of the Fermi level it is lowest (0.24) at +0.85 eV."]}, "run_times": {"this_property": ["Our DFT code, r²SCAN single point with density of states (13 atoms, 8×8×8 k-mesh, 15×15×15 k-mesh for the density of states): 96 s on 16 vCPUs (Intel Xeon)."]}}